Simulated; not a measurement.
{"formula": "La2Pd2Pt", "space_group": "Immm", "property": "plasma frequency and Fermi velocity", "method": {"name": "r²SCAN", "program": "The DFT code and BoltzTraP2 26.3.1", "known_error": "In our tests on 28 metals, its plasma frequencies missed the measured ones by 13% in the median and were mostly too high, most of all in the magnets Fe and FeSn, at 1.7 and 2.6 times the measured."}, "notes": ["BoltzTraP2 interpolated the bands from 832 irreducible k-points. The sums over the Fermi surface are at 300 K, without spin–orbit coupling. The plasma frequency is Drude's, unscreened. All electrons are taken to have one mean free path λ, which isn't calculated. Correlations that make electrons heavier are left out."], "values": {"plasma_frequency_eV": 3.95, "rms_fermi_velocity_1e5_m_per_s": 5.13, "resistivity_times_mean_free_path_1e-16_ohm_m2": 16.9, "lowest_plasma_frequency_eV": 3.56, "highest_plasma_frequency_eV": 4.18, "resistivity_times_mean_free_path_along_best_axis_1e-16_ohm_m2": 14.5, "resistivity_times_mean_free_path_along_worst_axis_1e-16_ohm_m2": 22.3}, "structure": {"cell": {"a": 4.192, "b": 6.795, "c": 8.065}, "sites": [["La", "4i", 0, 0, 0.2685], ["Pd", "4g", 0, 0.2992, 0], ["Pt", "2b", 0, 0.5, 0.5]], "relaxed_in": "r²SCAN", "starting_structure": "a calculated one from the Alexandria database"}, "ground_state": {"method": "r²SCAN", "program": "dft", "energy_above_hull_meV_per_atom": 76, "magnetic_order": "none"}, "notes_on_the_results": {"notes": ["The plasma frequency is 4.18 eV along a, 4.08 along b and 3.56 along c, with a root mean square of 3.95. On their own k-mesh, these sums have 0.52 states per eV and atom at the Fermi level.", "The resistivity times λ is 14.5 × 10⁻¹⁶ Ω m² along a, 15.6 along b and 22.3 along c, with a harmonic mean of 16.9."]}, "run_times": {"this_property": ["r²SCAN single point with band energies, 4 runs (5 atoms, 500 k-points): from 13 s (bands at 120 k-points) to 16 s (bands at 320 k-points) on 4 vCPUs (AMD EPYC), summing to 59 s.", "r²SCAN single point with band energies (5 atoms, 500 k-points, bands at 832 k-points): 13 s on 16 vCPUs (AMD EPYC).", "BoltzTraP2, band interpolation and Boltzmann transport, 3 runs (5 atoms, 3 bands): from 5 s (120 irreducible k-points) to 6 s (832 irreducible k-points) on 4 vCPUs (Intel Xeon), summing to 16 s.", "Together these used 8.5 vCPU-minutes."]}}